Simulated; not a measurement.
{"series": "Guests making the same hops into vacancies of amorphous Ru₃₇Ta₃₇N₂₆, in which only the guest changes", "guest": "Re", "host": "amorphous Ru₃₇Ta₃₇N₂₆", "what": "One Re atom on a site of Ru or Ta, hopping into a vacancy of that site's element beside it. A real glass needn't diffuse by vacancies, which can close up, above all when it's warm.", "method": "Plane-wave PAW DFT in our DFT code, in neutral cells at the host's own lattice, with a Gaussian smearing of 0.1 eV and no vibrational terms. r²SCAN relaxed the atoms to about 0.025 eV/Å, and ran climbing-image elastic bands to 0.06, at the one k-point (¼, ¼, ¼) and without the program's default test that a top has only one unstable direction. Its energies are single points with a search for lower electronic states, on a shifted 2×2×2 mesh, with a smooth cutoff centred on 510 eV, and are extrapolated to no smearing. PBEsol and RPBE have the same structures, scaled to the host's volume in that functional, with no relaxation or search of their own, so a very low barrier can come out negative. They start from r²SCAN's state, or for a foreign guest from V to Ni afresh, with a moment on it.", "search": "The learned potential PET-MAD-S 1.6 tried 24 random vacancies, each with up to three of its nearest like atoms. 21 stayed open at both ends of a hop with a barrier, and each took its easiest such hop. r²SCAN ran 12 of them for the host's own atom, and these are among those that it confirmed. So they aren't a fair sample of all its sites, and probably favour that atom over a guest. A guest starts from that atom's band. The potential also relaxed three bowed paths for it, and r²SCAN ran the lowest that went another way, if that was about as low. Other neighbours' hops, and the vacancy's way back round the guest, weren't tried.", "definitions": "The substitution energy is that of exchanging a host atom for the guest, with both elements as reservoirs. It and the binding count from any lower state to which the host relaxed once its atom was put back (host_settled_by_eV). A vacancy's formation energy is against its own element too. The binding is positive where the guest makes the vacancy cheaper to form. The barrier is the path's top over its start. The activation over the host's own atom is the guest's barrier, less that atom's on the same hop and less the binding. An element's reference is its crystal, relaxed in each functional: hexagonal close-packed Re; hexagonal close-packed Ru; body-centred cubic Ta. A rate is (kT/h) exp(−barrier/kT), with that prefactor assumed, for a guest that is already at the start. It ignores the hop back, and so is no rate of diffusion. Neighbours lie within 0.45 Å of the sum of the two covalent radii. Charges and volumes are Bader's, and are null where the program warned of unstable basins at or beside the guest, and for Be, whose charges proved erratic. Moments are Hirshfeld's, and in a host that is otherwise no magnet a small one on the cell alone may be an artefact. atoms_near lists those within 3.6 Å of the guest, by their x, y and z from it in Å. band is at the one k-point, and gives each image's distance of the guest from its start in Å, and its energy in eV. Of the other bands, an unfinished one was usually stopped as too high, so its top is no saddle, and one to no well ends under 0.05 eV below its top. band's_warnings are the program's own codes. estimated_change_at_a_relaxed_volume_eV comes from the pressures and the bulk modulus, and isn't included in any value.", "lab_check": "This sort of host hasn't been checked. In metallic glasses, changes between guests in the main method's mean activation over the host's own atom missed those in measured activation energies of diffusion by 105% of their size.", "known_errors": "Sites differ, and one guest's barriers in one host scatter by a median 60% of their mean. A missed path leaves a barrier too high. Twice as many bowed paths from another seed moved 48 barriers by a mean of 0.000 eV (0.0% of their mean size). Going from the one k-point to the mesh moved 1309 barriers of voids and vacancies by a mean of 0.05 eV (5% of their mean size), and a 3×3×3 mesh then moved 16 voids' barriers by a mean of 0.02 eV (1% of their mean size). VASP's r²SCAN, on the same structures, differed from 23 barriers by a mean of 0.005 eV (0.5% of their mean size). The test of a top's order left 13 voids' barriers unchanged, 12 of them in metallic glasses. Three more, in trial cells of nitrides, gave no comparison, as the repeat found a lower start. No larger cell was tried.", "the_host": {"cells": "3 periodic cells with no surface, chosen from four or five for a low energy and no strong Bragg peak, though so small a cell can be partly ordered or demixed. Learned potentials quenched them from the melt (NEP89, under 1 GPa, at about 40 and 100 K/ps), with springs to keep hot anions from pairing. The learned PET-MAD-S 1.6 annealed each briefly and kept whichever of 540 or more local disturbances, swaps of unlike atoms among them, lowered it, and r²SCAN relaxed it to about zero stress. Such a glass can still settle further, and a deposited film can be more porous, less pure or crystalline.", "atoms_in_a_cell": {"N": 28, "Ru": 40, "Ta": 40}, "in_r²SCAN_without_spin": {"density_g_cm3": 13.24, "one_cell's_rough_bulk_modulus_GPa": 230, "states_at_the_Fermi_level_per_eV_and_atom": 0.48, "mean_Bader_charges_e": {"N": -1.59, "Ru": -0.57, "Ta": 1.68}}}, "over_the_hops": {"on_Ru_sites": {"substitution_energy_eV": {"count": 2, "mean": {"r²SCAN": 0.37, "PBEsol": 0.34, "RPBE": 0.36}, "r²SCAN's_range": [0.25, 0.49], "r²SCAN's_standard_error": 0.12, "methods'_agreement_beyond_0.05_eV": {"on_each_member's_sign": {"agree": 2, "disagree": 0}, "on_each_pair's_order": {"agree": 1, "disagree": 0}}}, "binding_to_the_vacancy_eV": {"count": 1, "mean": {"r²SCAN": -0.04, "PBEsol": -0.07, "RPBE": -0.05}, "methods'_agreement_beyond_0.05_eV": {"on_each_member's_sign": {"agree": 0, "disagree": 0, "too_close_to_tell": 1}}}, "barrier_eV": {"count": 2, "mean": {"r²SCAN": 1.5, "PBEsol": 1.37, "RPBE": 1.39}, "r²SCAN's_range": [0.69, 2.31], "r²SCAN's_standard_error": 0.81, "methods'_agreement_beyond_0.05_eV": {"on_each_member's_sign": {"agree": 2, "disagree": 0}, "on_each_pair's_order": {"agree": 1, "disagree": 0}}}, "activation_over_the_host's_own_atom_eV": {"count": 1, "mean": {"r²SCAN": 0.26, "PBEsol": 0.19, "RPBE": 0.25}, "methods'_agreement_beyond_0.05_eV": {"on_each_member's_sign": {"agree": 1, "disagree": 0}}}}, "on_Ta_sites": {"substitution_energy_eV": {"count": 2, "mean": {"r²SCAN": 2.1, "PBEsol": 1.9, "RPBE": 1.94}, "r²SCAN's_range": [2.07, 2.14], "r²SCAN's_standard_error": 0.03, "methods'_agreement_beyond_0.05_eV": {"on_each_member's_sign": {"agree": 2, "disagree": 0}, "on_each_pair's_order": {"agree": 0, "disagree": 0, "too_close_to_tell": 1}}}, "binding_to_the_vacancy_eV": {"count": 1, "mean": {"r²SCAN": -0.07, "PBEsol": -0.05, "RPBE": -0.07}, "methods'_agreement_beyond_0.05_eV": {"on_each_member's_sign": {"agree": 0, "disagree": 0, "too_close_to_tell": 1}}}, "barrier_eV": {"count": 2, "mean": {"r²SCAN": 1.55, "PBEsol": 1.47, "RPBE": 1.51}, "r²SCAN's_range": [1.54], "r²SCAN's_standard_error": 0.01, "methods'_agreement_beyond_0.05_eV": {"on_each_member's_sign": {"agree": 2, "disagree": 0}, "on_each_pair's_order": {"agree": 0, "disagree": 1}}}, "activation_over_the_host's_own_atom_eV": {"count": 1, "mean": {"r²SCAN": 0.09, "PBEsol": 0.02, "RPBE": -0.01}, "methods'_agreement_beyond_0.05_eV": {"on_each_member's_sign": {"agree": 0, "disagree": 0, "too_close_to_tell": 1}}}}}, "hops": [{"hop": 1, "cell": 1, "between_sites_of": "Ru", "no_binding": "Beside the vacancy the guest led to an arrangement that is lower for the host's own atom too, and that gain would count as binding.", "barrier_eV": {"r²SCAN": 0.69, "PBEsol": 0.58, "RPBE": 0.61}, "end_over_start_eV": {"r²SCAN": -0.06, "PBEsol": -0.25, "RPBE": -0.11}, "substitution_energy_eV": {"r²SCAN": 0.25, "PBEsol": 0.25, "RPBE": 0.25}, "barrier_of_the_host's_own_atom_eV": {"r²SCAN": 0.83, "PBEsol": 0.74, "RPBE": 0.73}, "vacancy's_formation_energy_with_no_guest_eV": {"PBEsol": 1.61, "RPBE": 1.44}, "log10_of_the_hop's_rate_per_s": {"100 °C": {"r²SCAN": 3.6, "PBEsol": 5.0, "RPBE": 4.7, "spread": 1.4}, "400 °C": {"r²SCAN": 8.0, "PBEsol": 8.8, "RPBE": 8.6, "spread": 0.8}}, "in_r²SCAN": {"with_no_vacancy": {"distance_from_the_site_Å": 0.1, "neighbours": {"Ru": {"count": 8, "shortest_Å": 2.49, "mean_Å": 2.82}, "Ta": {"count": 5, "shortest_Å": 2.66, "mean_Å": 2.86}}, "charge_e": -0.36, "volume_Å³": 16.8, "moment_μB": 0.0}, "at_the_start": {"neighbours": {"Ru": {"count": 6, "shortest_Å": 2.54, "mean_Å": 2.77}, "Ta": {"count": 5, "shortest_Å": 2.64, "mean_Å": 2.84}}, "charge_e": -0.41, "volume_Å³": 18.1, "moment_μB": 0.0, "atoms_near": "Ru -1.67 0.99 -1.63; Ru 0.21 -1.29 2.23; Ta 2.42 1.06 -0.05; Ta -2.30 -1.02 0.84; Ru -0.30 -2.64 -0.08; Ta 0.73 -0.01 -2.60; Ru 1.21 1.26 2.15; Ta -0.79 2.78 0.42; Ru -1.48 0.81 2.41; Ru 0.77 2.48 -1.71; Ta -1.70 -1.60 -2.32"}, "at_the_top": {"neighbours": {"Ru": {"count": 5, "shortest_Å": 2.48, "mean_Å": 2.81}, "Ta": {"count": 7, "shortest_Å": 2.62, "mean_Å": 3.1}}, "charge_e": -0.46, "volume_Å³": 19.8, "moment_μB": 0.0, "atoms_near": "Ru -1.33 -2.08 0.18; Ru -0.90 -0.41 2.39; Ta -0.08 1.11 -2.37; Ta 1.43 2.27 0.20; Ru 2.29 -0.18 -1.51; Ta 0.53 -1.89 -2.21; Ru 0.17 2.02 2.26; Ta -3.05 -0.10 0.92; Ru -2.29 1.86 -1.25; Ta 2.29 -2.35 0.31; Ta -2.46 -0.68 -2.09"}, "moving_most_across_the_top": "the guest", "at_the_end": {"neighbours": {"Ru": {"count": 6, "shortest_Å": 2.51, "mean_Å": 2.85}, "Ta": {"count": 5, "shortest_Å": 2.64, "mean_Å": 2.8}}, "charge_e": -0.61, "volume_Å³": 18.9, "moment_μB": 0.0}, "jump_Å": 2.12, "neighbours_left_behind": 6, "other_atoms_that_moved_over_1_Å": [], "band": [[0.0, 0.0], [0.1, -0.02], [0.4, 0.2], [0.8, 0.42], [1.3, 0.67], [1.8, 0.31], [2.1, 0.06], [2.1, 0.09], [2.1, -0.09]], "band's_warnings": ["neb_end_point"], "moved_with_spin": false, "rise_in_the_cell's_pressure_from_start_to_top_GPa": 0.04, "estimated_change_at_a_relaxed_volume_eV": {"barrier": 0.0}}}, {"hop": 2, "cell": 1, "between_sites_of": "Ta", "no_binding": "The guest's places with and without the vacancy are 1.0 Å apart, so the difference between two sites might count as binding.", "doubts": ["At the start, the guest lies over 1 Å from its place in the hop of the host's own atom."], "barrier_eV": {"r²SCAN": 1.54, "PBEsol": 1.29, "RPBE": 1.66}, "end_over_start_eV": {"r²SCAN": 0.75, "PBEsol": 0.48, "RPBE": 0.71}, "substitution_energy_eV": {"r²SCAN": 2.14, "PBEsol": 1.93, "RPBE": 1.97}, "barrier_of_the_host's_own_atom_eV": {"r²SCAN": 1.47, "PBEsol": 1.43, "RPBE": 1.57}, "vacancy's_formation_energy_with_no_guest_eV": {"r²SCAN": 2.0, "PBEsol": 2.26, "RPBE": 1.8}, "log10_of_the_hop's_rate_per_s": {"100 °C": {"r²SCAN": -7.9, "PBEsol": -4.5, "RPBE": -9.6, "spread": 5.1}, "400 °C": {"r²SCAN": 1.6, "PBEsol": 3.5, "RPBE": 0.7, "spread": 2.8}}, "in_r²SCAN": {"with_no_vacancy": {"distance_from_the_site_Å": 0.0, "neighbours": {"N": {"count": 3, "shortest_Å": 2.06, "mean_Å": 2.11}, "Ru": {"count": 5, "shortest_Å": 2.64, "mean_Å": 2.87}, "Ta": {"count": 7, "shortest_Å": 2.83, "mean_Å": 3.11}}, "charge_e": 0.59, "volume_Å³": 15.2, "moment_μB": 0.0}, "at_the_start": {"neighbours": {"N": {"count": 2, "shortest_Å": 1.94, "mean_Å": 2.02}, "Ru": {"count": 3, "shortest_Å": 2.39, "mean_Å": 2.51}, "Ta": {"count": 7, "shortest_Å": 3.0, "mean_Å": 3.26}}, "charge_e": 0.75, "volume_Å³": 16.5, "moment_μB": 0.0, "atoms_near": "N -1.89 0.43 -0.15; N -0.73 -1.94 0.30; Ru 0.78 1.46 -1.72; Ru 0.64 2.01 1.13; Ru 2.10 -0.89 -1.54; Ta -1.99 1.40 1.76; Ta 0.82 -2.88 -0.67; Ta -1.52 2.43 -1.12; Ta 3.04 0.66 0.52; Ta -2.38 -2.08 -0.92; N -1.61 -0.95 2.84; N 1.57 -2.95 1.32; Ta -0.41 -2.76 2.25"}, "at_the_top": {"neighbours": {"N": {"count": 2, "shortest_Å": 2.06, "mean_Å": 2.11}, "Ru": {"count": 5, "shortest_Å": 2.41, "mean_Å": 2.8}, "Ta": {"count": 4, "shortest_Å": 2.91, "mean_Å": 3.24}}, "charge_e": 0.66, "volume_Å³": 17.7, "moment_μB": 0.4, "cell's_moment_μB": 0.5, "moment's_size_in_each_method_μB": {"r²SCAN": 0.4, "PBEsol": 0.0, "RPBE": 0.0}, "atoms_near": "N -1.46 1.06 1.01; N -0.76 -1.64 1.20; Ru 0.57 2.19 -0.85; Ru 2.28 -0.98 -0.50; Ru 0.31 2.01 1.85; Ta 0.67 -2.81 0.38; Ru 1.43 0.38 -2.52; Ta 2.70 0.74 1.60; Ta -2.46 -2.24 0.28; Ru 0.50 -2.22 -2.49; N -3.01 -0.90 -1.28; Ta -1.89 2.95 0.09"}, "moving_most_across_the_top": "the guest", "at_the_end": {"neighbours": {"N": {"count": 2, "shortest_Å": 2.0, "mean_Å": 2.17}, "Ru": {"count": 6, "shortest_Å": 2.49, "mean_Å": 2.76}, "Ta": {"count": 4, "shortest_Å": 2.8, "mean_Å": 2.98}}, "charge_e": 0.54, "volume_Å³": 15.4, "moment_μB": 0.0}, "jump_Å": 2.39, "neighbours_left_behind": 7, "other_atoms_that_moved_over_1_Å": ["N 1.4"], "band": [[0.0, 0.0], [0.1, 0.09], [0.3, 0.5], [0.6, 1.24], [1.1, 1.51], [1.5, 1.36], [1.8, 1.28], [2.0, 0.86], [2.2, 0.84], [2.3, 0.81], [2.4, 0.8]], "moved_with_spin": false, "rise_in_the_cell's_pressure_from_start_to_top_GPa": -1.64, "estimated_change_at_a_relaxed_volume_eV": {"barrier": -0.11}}}, {"hop": 3, "cell": 2, "between_sites_of": "Ta", "barrier_eV": {"PBEsol": 1.66, "RPBE": 1.36}, "end_over_start_eV": {"r²SCAN": 0.18, "PBEsol": 0.14, "RPBE": -0.04}, "substitution_energy_eV": {"r²SCAN": 2.07, "PBEsol": 1.87, "RPBE": 1.92}, "binding_to_the_vacancy_eV": {"r²SCAN": -0.07, "PBEsol": -0.05, "RPBE": -0.07}, "activation_over_the_host's_own_atom_eV": {"r²SCAN": 0.09, "PBEsol": 0.02, "RPBE": -0.01}, "barrier_of_the_host's_own_atom_eV": {"r²SCAN": 1.54, "PBEsol": 1.68, "RPBE": 1.43}, "vacancy's_formation_energy_with_no_guest_eV": {"r²SCAN": 2.91, "PBEsol": 3.19, "RPBE": 2.65}, "log10_of_the_hop's_rate_per_s": {"100 °C": {"r²SCAN": -8.2, "PBEsol": -9.5, "RPBE": -5.4, "spread": 4.1}, "400 °C": {"r²SCAN": 1.5, "PBEsol": 0.7, "RPBE": 3.0, "spread": 2.3}}, "in_r²SCAN": {"with_no_vacancy": {"distance_from_the_site_Å": 0.0, "neighbours": {"N": {"count": 3, "shortest_Å": 1.98, "mean_Å": 2.05}, "Ru": {"count": 3, "shortest_Å": 2.55, "mean_Å": 2.66}, "Ta": {"count": 5, "shortest_Å": 2.94, "mean_Å": 3.07}}, "charge_e": 0.89, "volume_Å³": 16.0, "moment_μB": 0.0}, "at_the_start": {"neighbours": {"N": {"count": 3, "shortest_Å": 1.92, "mean_Å": 2.03}, "Ru": {"count": 3, "shortest_Å": 2.47, "mean_Å": 2.64}, "Ta": {"count": 4, "shortest_Å": 2.95, "mean_Å": 3.11}}, "charge_e": 1.03, "volume_Å³": 15.9, "moment_μB": 0.0, "atoms_near": "N -0.34 -1.82 0.53; N 0.55 1.75 0.93; N 2.00 -0.52 0.52; Ru 0.21 0.05 -2.46; Ru -2.18 0.34 -1.46; Ru -1.14 2.56 0.01; Ta 2.60 0.38 -1.33; Ta -2.84 0.84 1.01; Ta -2.37 -2.06 0.39; Ta 2.45 1.22 1.69; N -2.54 -0.92 2.17; Ru -1.82 -2.05 -2.26; Ru 1.10 2.60 -2.21"}, "at_the_top": {"neighbours": {"N": {"count": 2, "shortest_Å": 1.9, "mean_Å": 2.0}, "Ru": {"count": 4, "shortest_Å": 2.41, "mean_Å": 2.77}, "Ta": {"count": 4, "shortest_Å": 2.89, "mean_Å": 3.15}}, "charge_e": 0.87, "volume_Å³": 17.4, "moment_μB": 0.0, "atoms_near": "N -0.56 -1.06 1.48; N 1.81 0.37 0.99; Ru 0.09 1.01 -2.19; Ru -2.06 1.21 -0.70; Ru -1.84 -1.12 -1.76; Ta 2.37 1.45 -0.80; Ta -2.52 -1.21 0.96; Ta 0.05 -2.90 1.48; N 0.55 2.82 1.59; Ru 2.32 -0.43 -2.44; N 1.72 -2.95 0.41; Ta 3.14 -1.19 1.02"}, "moving_most_across_the_top": "the guest", "at_the_end": {"neighbours": {"N": {"count": 2, "shortest_Å": 1.94, "mean_Å": 2.1}, "Ru": {"count": 7, "shortest_Å": 2.62, "mean_Å": 2.78}, "Ta": {"count": 5, "shortest_Å": 2.85, "mean_Å": 3.31}}, "charge_e": 0.7, "volume_Å³": 15.6, "moment_μB": 0.0}, "jump_Å": 2.88, "neighbours_left_behind": 6, "other_atoms_that_moved_over_1_Å": [], "band": [[0.0, 0.0], [0.2, 0.48], [0.8, 1.39], [1.1, 1.5], [1.6, 1.4], [2.1, 1.14], [2.6, 0.83], [2.9, 0.54], [2.9, 0.29]], "moved_with_spin": false, "rise_in_the_cell's_pressure_from_start_to_top_GPa": 1.0, "estimated_change_at_a_relaxed_volume_eV": {"barrier": 0.05}}}, {"hop": 4, "cell": 3, "between_sites_of": "Ru", "barrier_eV": {"r²SCAN": 2.31, "PBEsol": 2.17, "RPBE": 2.18}, "end_over_start_eV": {"r²SCAN": 1.41, "PBEsol": 1.22, "RPBE": 1.21}, "substitution_energy_eV": {"r²SCAN": 0.49, "PBEsol": 0.43, "RPBE": 0.48}, "binding_to_the_vacancy_eV": {"r²SCAN": -0.04, "PBEsol": -0.07, "RPBE": -0.05}, "activation_over_the_host's_own_atom_eV": {"r²SCAN": 0.26, "PBEsol": 0.19, "RPBE": 0.25}, "barrier_of_the_host's_own_atom_eV": {"r²SCAN": 2.09, "PBEsol": 2.05, "RPBE": 1.98}, "vacancy's_formation_energy_with_no_guest_eV": {"r²SCAN": 0.49, "PBEsol": 0.74, "RPBE": 0.46}, "log10_of_the_hop's_rate_per_s": {"100 °C": {"r²SCAN": -18.3, "PBEsol": -16.4, "RPBE": -16.5, "spread": 1.9}, "400 °C": {"r²SCAN": -4.1, "PBEsol": -3.1, "RPBE": -3.2, "spread": 1.0}}, "in_r²SCAN": {"with_no_vacancy": {"distance_from_the_site_Å": 0.1, "neighbours": {"N": {"count": 1, "shortest_Å": 2.04, "mean_Å": 2.04}, "Ru": {"count": 5, "shortest_Å": 2.77, "mean_Å": 2.93}, "Ta": {"count": 7, "shortest_Å": 2.58, "mean_Å": 2.95}}, "charge_e": -0.35, "volume_Å³": 18.1, "moment_μB": 0.0}, "at_the_start": {"neighbours": {"N": {"count": 1, "shortest_Å": 2.0, "mean_Å": 2.0}, "Ru": {"count": 4, "shortest_Å": 2.77, "mean_Å": 2.87}, "Ta": {"count": 6, "shortest_Å": 2.55, "mean_Å": 2.89}}, "charge_e": -0.31, "volume_Å³": 18.7, "moment_μB": 0.0}, "at_the_top": {"neighbours": {"N": {"count": 2, "shortest_Å": 2.08, "mean_Å": 2.1}, "Ru": {"count": 2, "shortest_Å": 2.9, "mean_Å": 3.06}, "Ta": {"count": 7, "shortest_Å": 2.67, "mean_Å": 2.96}}, "charge_e": 0.11, "volume_Å³": 18.3, "moment_μB": 0.0, "atoms_near": "N -1.14 -1.55 -0.79; N 1.15 -1.21 1.30; Ta -0.79 -0.83 2.41; Ta -0.35 2.67 -0.62; N 2.07 -0.87 -1.67; Ta 1.80 0.66 2.13; Ru -0.89 1.81 2.09; Ta -0.06 -2.86 0.52; Ta 0.18 -1.70 -2.36; Ta 1.31 0.98 -2.48; N -0.64 1.57 -2.57; Ru 2.51 2.02 -0.15; N -1.73 -2.62 1.70"}, "moving_most_across_the_top": "the guest", "at_the_end": {"neighbours": {"N": {"count": 2, "shortest_Å": 2.04, "mean_Å": 2.05}, "Ru": {"count": 1, "shortest_Å": 2.61, "mean_Å": 2.61}, "Ta": {"count": 9, "shortest_Å": 2.69, "mean_Å": 2.99}}, "charge_e": -0.28, "volume_Å³": 19.6, "moment_μB": 0.0}, "jump_Å": 3.22, "neighbours_left_behind": 8, "other_atoms_that_moved_over_1_Å": [], "band": [[0.0, 0.0], [0.2, 0.21], [0.7, 1.15], [1.2, 1.89], [1.7, 2.32], [2.2, 1.93], [2.7, 1.73], [3.1, 1.53], [3.2, 1.27]], "moved_with_spin": false, "rise_in_the_cell's_pressure_from_start_to_top_GPa": -0.19, "estimated_change_at_a_relaxed_volume_eV": {"barrier": -0.01}}}], "run_times": ["r²SCAN relaxations and elastic bands in our DFT code, for a hop into a vacancy, 4 runs (107 atoms): 36 to 71 s each on one H200.", "searches for lower electronic states, and single points in r²SCAN, PBEsol and RPBE, in our DFT code, 6 runs (107 to 108 atoms): 45 to 153 s each on one H200.", "a search for paths on the learned potential PET-MAD-S 1.6, 4 runs (107 atoms): 743 to 955 s each on 4 vCPUs (AMD EPYC).", "r²SCAN relaxations and elastic bands in our DFT code, for a hop into a vacancy, 4 runs (107 atoms): 41 to 91 s each on one H100.", "searches for lower electronic states, and single points in r²SCAN, PBEsol and RPBE, in our DFT code, 9 runs (107 to 108 atoms): 48 to 180 s each on one H100.", "r²SCAN relaxations in our DFT code, of a guest on the host's site, 4 runs (108 atoms): 249 to 375 s each on 8 vCPUs (AMD EPYC 9755).", "r²SCAN relaxation of an element's crystal in our DFT code, 3 runs (1 to 2 atoms): 11 to 13 s each on 8 vCPUs (AMD EPYC).", "PBEsol relaxation of an element's crystal in our DFT code, 3 runs (1 to 2 atoms): 8 to 9 s each on 8 vCPUs (AMD EPYC).", "RPBE relaxation of an element's crystal in our DFT code, 3 runs (1 to 2 atoms): 8 to 10 s each on 8 vCPUs (AMD EPYC)."]}